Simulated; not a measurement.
{"material": "amorphous SiO₂/largely crystalline HfO₂ with an oxide layer of 75% Y and 25% Mg", "family": "dipole layers between amorphous silica and largely crystalline hafnia", "design": {"dopant": "Mg", "codopant": "Y", "share": 75}, "added_cations_1e14_per_cm2": {"Mg": 1.81, "Y": 5.44}, "method": "Learned potentials made this structure. NEP89 quenched the two films, and PET-MAD relaxed them, and then, with every mass set to 25 u, melted the middle of the stack at 5000 K, held it at 3200 K for 4.5 ps, cooled it to 1400 K in 9 ps and then to 100 K, and relaxed it. r²SCAN at 500 eV (PAW, Γ point, dipole correction) then relaxed it for up to 12 steps, towards 0.12 eV/Å. Atoms tagged 0 stayed where the potentials put them, and those tagged 2 moved as one body. The undoped stacks' and crystalline oxides' values were calculated beforehand in the DFT code, with the same PAW files. A threshold shift is the vacuum step of a blank, which is the same stack with a layer of HfO₂, less this stack's.", "check_against_measurements": "This method missed its check: for six elements, differences between mean shifts were 0.32 V off, where 0.25 was allowed and predicting no change gives 0.44. That supports a large change's direction, and not its size. The other quantities are unchecked. Measured with Y alone, in other stacks: −0.14 V for 0.1 nm of its oxide, and −0.22 V for 0.7 nm (Zheng et al., IEEE Transactions on Electron Devices, 2022).", "limits": "There is no silicon channel, gate metal or fixed charge, and the layer was put at the interface by hand. The potentials have no explicit long-range electrostatics. PET-MAD's energies favour large dipoles more than r²SCAN's do, so it probably exaggerates differences between layers. The slab's free faces can set its gap. The melt's height is fixed by an assumed volume for each oxide, which the added thickness mostly repeats.", "note": "This is one small glass. Its step scatters from glass to glass by 0.6 to 1.2 V, depending on the layer, so only the mean of many is a prediction. A state's shares are as the DFT code divides it among the atoms, and another division would give other shares.", "zero_of_the_shifts": "The blank only adds HfO₂ to HfO₂, which should shift nothing, yet its vacuum step lies 0.26 ± 0.05 V from that of the stack with no layer, for an unknown cause. So the zero of these shifts is unsure by about that much, and those from the blank were mostly more negative than the measured ones.", "threshold_shift_of_all_cells_V": {"mean": -0.417, "standard_error": 0.074, "cells": 127, "mean_from_the_stack_with_no_layer": -0.151}, "r2SCAN": {"vacuum_step_hafnia_less_silica_eV": -0.802, "slab_gap_eV": 4.44, "highest_filled_state_shares": {"O": 0.94, "Si": 0.0, "Hf": 0.04, "Y": 0.01, "Mg": 0.0}, "lowest_empty_state_shares": {"O": 0.41, "Si": 0.0, "Hf": 0.57, "Y": 0.01, "Mg": 0.0}, "threshold_shift_V": -0.197, "largest_force_left_eV_per_angstrom": 0.077, "dopants": {"Mg": {"effective_coordination_number": 4.11, "oxygen_bond_angstrom": 2.013, "share_of_its_oxygens_on_Si": 0.33, "share_of_its_oxygens_on_Hf": 0.67}, "Y": {"effective_coordination_number": 5.59, "oxygen_bond_angstrom": 2.284, "share_of_its_oxygens_on_Si": 0.53, "share_of_its_oxygens_on_Hf": 0.62}}, "Si_O_Si_bridges": 39, "oxygens_on_one_Si": 18, "O_O_bonds": 0}, "structure_from_the_learned_potentials": {"cell_angstrom": [10.5, 10.5, 29.0], "elements": "O O Si Si Si Si O Si O O O Si O O O O O O O O Si Si Si Si O O O O O O O Si O O O O O O Si O Si O O O Si Si Si Si O O Si Si Si O O O Si O O O O O O Si Si Si O O O O O O Hf O O O Hf O Hf O O Hf Hf O Hf O O O O Hf O Hf Hf O O O O O O O O O O O O O O O O Hf O O Hf Hf O Hf O O O O Hf Hf Hf O Hf Hf Hf Hf O O O O O O Hf O O O O Hf Hf O O Hf Y O O O O O Mg Y O O Y Y Mg O Y Y O O O", "tags": "0100001111100111010100100100001000100110110110111110111110110001001100001121112222212221222111221122212121111112122221121212122112112221121121211111111111111111111", "positions_angstrom": [[1.488, 1.186, 7.081], [8.63, 3.113, 11.53], [5.208, 3.607, 6.425], [2.001, 6.512, 8.646], [0.108, 1.765, 7.776], [2.524, 10.424, 6.855], [8.053, 5.765, 10.95], [8.43, 1.532, 11.844], [3.144, 5.099, 12.637], [5.895, 5.419, 12.686], [4.783, 3.156, 12.505], [10.142, 4.735, 8.075], [2.964, 9.984, 8.374], [8.674, 0.528, 10.589], [4.169, 9.411, 10.38], [9.392, 1.161, 13.074], [0.076, 7.246, 5.282], [5.862, 1.928, 14.752], [6.92, 10.474, 6.294], [4.459, 0.63, 13.023], [5.449, 0.636, 6.628], [6.545, 5.991, 6.567], [4.601, 4.756, 11.992], [3.738, 6.014, 6.29], [5.057, 3.62, 8.041], [6.756, 3.787, 9.9], [7.717, 6.801, 5.811], [5.443, 2.107, 5.948], [2.614, 6.814, 5.457], [1.752, 9.341, 5.923], [2.339, 7.325, 10.008], [5.653, 4.68, 9.105], [9.348, 0.839, 7.266], [1.266, 7.563, 7.65], [8.994, 8.33, 10.626], [9.539, 5.99, 7.255], [3.376, 6.123, 7.875], [4.248, 5.527, 17.932], [6.521, 6.61, 13.59], [9.103, 8.836, 6.396], [4.176, 4.719, 16.423], [0.607, 1.594, 9.375], [10.342, 3.314, 7.295], [6.855, 1.352, 12.352], [5.518, 1.83, 13.173], [9.23, 7.217, 6.211], [1.778, 1.077, 10.429], [8.928, 9.72, 15.121], [4.636, 5.034, 10.364], [9.239, 4.254, 9.28], [8.184, 4.251, 10.467], [4.172, 0.146, 9.253], [2.75, 8.675, 10.83], [7.217, 6.291, 14.98], [10.175, 6.61, 12.2], [1.619, 9.91, 10.763], [8.794, 7.052, 11.626], [7.96, 9.428, 8.491], [1.714, 1.619, 11.941], [6.634, 9.45, 10.768], [6.523, 4.466, 5.999], [3.907, 4.44, 5.862], [3.986, 0.092, 6.108], [8.058, 9.561, 10.105], [1.427, 7.761, 6.033], [8.323, 10.082, 7.064], [5.282, 7.702, 13.757], [2.812, 8.335, 12.413], [5.176, 6.732, 6.1], [1.083, 5.178, 8.686], [6.45, 5.825, 8.217], [5.37, 0.556, 8.247], [0.88, 2.368, 19.717], [7.236, 0.653, 17.73], [7.45, 4.446, 21.896], [9.38, 8.163, 19.288], [3.287, 7.345, 14.456], [7.81, 3.31, 18.645], [7.45, 8.226, 23.275], [0.455, 6.98, 21.694], [3.95, 4.451, 21.906], [5.701, 5.562, 22.179], [3.948, 8.229, 23.281], [9.107, 5.687, 20.074], [5.7, 0.318, 22.188], [0.45, 4.45, 21.905], [9.2, 1.681, 23.668], [9.098, 0.744, 19.982], [2.199, 1.685, 23.675], [3.95, 2.981, 23.299], [5.7, 1.683, 23.666], [6.077, 4.43, 18.544], [7.265, 1.579, 19.58], [0.395, 4.249, 18.941], [2.2, 9.378, 23.712], [2.2, 4.13, 23.718], [0.436, 1.61, 18.027], [6.09, 8.008, 18.675], [9.196, 4.126, 23.717], [0.453, 9.704, 21.896], [3.942, 1.732, 21.712], [1.052, 9.406, 17.162], [2.198, 6.935, 23.659], [5.15, 9.414, 16.228], [7.448, 1.728, 21.71], [7.464, 5.963, 17.904], [2.921, 3.802, 15.956], [1.474, 1.38, 14.676], [3.412, 8.676, 18.814], [4.058, 6.965, 19.439], [2.675, 7.477, 16.485], [3.938, 6.98, 21.695], [7.626, 7.2, 19.598], [0.452, 8.228, 23.28], [5.702, 9.374, 23.707], [2.2, 0.324, 22.193], [7.45, 9.7, 21.889], [2.165, 0.674, 20.124], [10.28, 3.493, 16.136], [3.948, 9.705, 21.896], [5.759, 0.78, 16.42], [0.45, 2.981, 23.3], [10.243, 2.256, 14.611], [9.201, 6.931, 23.647], [0.314, 6.524, 19.457], [9.2, 5.561, 22.179], [2.2, 5.568, 22.184], [3.931, 1.473, 19.532], [5.676, 0.401, 20.098], [5.703, 4.127, 23.718], [0.076, 6.481, 17.436], [2.654, 2.943, 18.993], [5.698, 6.934, 23.646], [0.452, 1.733, 21.713], [7.45, 2.979, 23.296], [5.482, 2.863, 19.596], [4.059, 0.863, 17.526], [9.199, 9.371, 23.705], [9.309, 0.664, 15.773], [3.098, 9.421, 17.013], [9.202, 0.318, 22.188], [10.27, 9.092, 14.394], [7.448, 6.974, 21.692], [0.622, 7.782, 16.007], [6.74, 7.795, 16.454], [3.336, 1.386, 9.916], [5.457, 3.737, 16.766], [7.574, 7.507, 12.675], [8.904, 8.66, 16.443], [1.39, 6.704, 14.45], [0.994, 5.542, 12.943], [1.482, 10.107, 13.27], [2.246, 6.158, 19.976], [7.404, 9.657, 14.58], [9.234, 4.576, 17.585], [2.63, 2.935, 13.602], [1.529, 3.196, 17.177], [2.733, 9.288, 14.866], [6.004, 9.505, 12.73], [9.675, 10.301, 18.0], [4.418, 5.862, 15.32], [5.773, 5.806, 20.082], [0.665, 3.715, 13.534]]}, "structure_after_r2SCAN": {"cell_angstrom": [10.5, 10.5, 29.0], "elements": "O O Si Si Si Si O Si O O O Si O O O O O O O O Si Si Si Si O O O O O O O Si O O O O O O Si O Si O O O Si Si Si Si O O Si Si Si O O O Si O O O O O O Si Si Si O O O O O O Hf O O O Hf O Hf O O Hf Hf O Hf O O O O Hf O Hf Hf O O O O O O O O O O O O O O O O Hf O O Hf Hf O Hf O O O O Hf Hf Hf O Hf Hf Hf Hf O O O O O O Hf O O O O Hf Hf O O Hf Y O O O O O Mg Y O O Y Y Mg O Y Y O O O", "tags": "0100001111100111010100100100001000100110110110111110111110110001001100001121112222212221222111221122212121111112122221121212122112112221121121211111111111111111111", "positions_angstrom": [[1.488, 1.186, 7.081], [8.592, 3.345, 11.61], [5.208, 3.607, 6.425], [2.001, 6.512, 8.646], [0.108, 1.765, 7.776], [2.524, 10.424, 6.855], [8.034, 5.977, 10.85], [8.334, 1.738, 11.753], [2.932, 5.216, 12.438], [5.656, 5.645, 12.605], [4.628, 3.336, 12.351], [10.142, 4.735, 8.075], [2.964, 9.984, 8.374], [8.534, 0.816, 10.426], [4.067, 9.445, 10.442], [9.382, 1.258, 12.877], [0.076, 7.246, 5.282], [5.622, 2.32, 14.644], [6.92, 10.474, 6.294], [4.359, 0.853, 12.948], [5.449, 0.636, 6.628], [6.545, 5.991, 6.567], [4.416, 4.915, 11.877], [3.738, 6.014, 6.29], [5.057, 3.62, 8.041], [6.754, 3.87, 9.959], [7.717, 6.801, 5.811], [5.443, 2.107, 5.948], [2.614, 6.814, 5.457], [1.752, 9.341, 5.923], [2.27, 7.373, 10.012], [5.653, 4.68, 9.105], [9.348, 0.839, 7.266], [1.266, 7.563, 7.65], [8.864, 8.647, 10.746], [9.539, 5.99, 7.255], [3.376, 6.123, 7.875], [3.775, 5.9, 17.799], [6.284, 6.831, 13.503], [9.103, 8.836, 6.396], [3.792, 5.127, 16.293], [0.588, 1.678, 9.354], [10.342, 3.314, 7.295], [6.776, 1.606, 12.303], [5.396, 2.071, 13.068], [9.23, 7.217, 6.211], [1.769, 1.164, 10.373], [8.498, 10.042, 14.99], [4.567, 5.124, 10.252], [9.226, 4.307, 9.294], [8.172, 4.431, 10.478], [4.172, 0.146, 9.253], [2.598, 8.761, 10.826], [6.996, 6.526, 14.886], [10.008, 6.888, 12.267], [1.504, 10.014, 10.665], [8.642, 7.29, 11.63], [7.96, 9.428, 8.491], [1.649, 1.739, 11.86], [6.47, 9.803, 10.588], [6.523, 4.466, 5.999], [3.907, 4.44, 5.862], [3.986, 0.092, 6.108], [7.95, 9.805, 10.06], [1.427, 7.761, 6.033], [8.323, 10.082, 7.064], [5.083, 7.964, 13.694], [2.575, 8.511, 12.418], [5.176, 6.732, 6.1], [1.083, 5.178, 8.686], [6.45, 5.825, 8.217], [5.37, 0.556, 8.247], [0.355, 2.834, 19.445], [6.816, 1.088, 17.552], [6.972, 5.02, 21.668], [8.926, 8.665, 19.083], [3.038, 7.82, 14.45], [7.374, 3.803, 18.392], [6.973, 8.801, 23.047], [-0.023, 7.554, 21.466], [3.472, 5.026, 21.678], [5.223, 6.137, 21.951], [3.47, 8.804, 23.053], [8.608, 6.211, 19.852], [5.223, 0.893, 21.96], [-0.028, 5.025, 21.677], [8.722, 2.255, 23.44], [8.685, 1.326, 19.761], [1.721, 2.26, 23.447], [3.472, 3.556, 23.071], [5.222, 2.257, 23.438], [5.653, 4.933, 18.38], [6.819, 2.103, 19.358], [-0.127, 4.717, 18.651], [1.722, 9.952, 23.484], [1.722, 4.705, 23.49], [-0.004, 2.057, 17.747], [5.623, 8.501, 18.391], [8.719, 4.7, 23.489], [-0.025, 10.279, 21.668], [3.465, 2.307, 21.484], [0.605, 9.786, 17.075], [1.721, 7.51, 23.431], [4.642, 9.802, 15.985], [6.971, 2.302, 21.482], [7.001, 6.459, 17.703], [2.555, 4.234, 15.749], [1.168, 1.678, 14.586], [2.98, 9.254, 18.752], [3.561, 7.458, 19.204], [2.397, 7.946, 16.49], [3.46, 7.555, 21.467], [7.148, 7.733, 19.368], [-0.026, 8.802, 23.052], [5.224, 9.948, 23.479], [1.722, 0.898, 21.965], [6.972, 10.275, 21.661], [1.7, 1.22, 19.894], [9.884, 3.944, 15.856], [3.47, 10.279, 21.668], [5.353, 1.131, 16.25], [-0.028, 3.555, 23.072], [9.977, 2.588, 14.447], [8.723, 7.505, 23.419], [-0.184, 7.004, 19.22], [8.722, 6.136, 21.951], [1.722, 6.142, 21.956], [3.467, 2.045, 19.331], [5.212, 0.946, 19.872], [5.225, 4.702, 23.49], [-0.362, 6.934, 17.196], [2.166, 3.457, 18.738], [5.22, 7.508, 23.418], [-0.026, 2.307, 21.485], [6.972, 3.553, 23.068], [5.05, 3.399, 19.453], [3.664, 1.332, 17.336], [8.721, 9.946, 23.477], [8.922, 1.02, 15.532], [2.638, 9.936, 16.954], [8.724, 0.892, 21.96], [9.822, 9.324, 14.292], [6.97, 7.549, 21.464], [0.348, 8.2, 15.829], [6.254, 8.138, 16.219], [3.333, 1.413, 9.871], [5.073, 4.163, 16.623], [7.321, 7.701, 12.55], [8.364, 9.098, 16.347], [1.253, 6.968, 14.426], [0.895, 5.801, 12.9], [0.965, 10.388, 13.119], [1.755, 6.674, 19.746], [7.013, 9.987, 14.363], [8.741, 5.076, 17.23], [2.436, 3.136, 13.497], [1.09, 3.772, 16.98], [2.092, 9.627, 14.804], [5.722, 9.709, 12.524], [9.214, 10.739, 17.809], [4.149, 6.32, 15.277], [5.304, 6.375, 19.863], [0.496, 3.943, 13.334]]}, "run_times": ["melt and quench of 2 cells with the learned potential PET-MAD, 64 runs (163 atoms): 2,088 to 6,359 s each on 4 vCPUs (AMD EPYC, Intel Xeon).", "r²SCAN relaxation, 127 runs (163 atoms): 118 to 863 s each on 16 vCPUs (AMD EPYC, Intel Xeon).", "HSE06 single point, 4 runs (163 atoms): 732 to 803 s each on 16 vCPUs (AMD EPYC, Intel Xeon)."]}